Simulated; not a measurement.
{"property": "binding energies and charge levels of a defect pair", "host": "SiGe, ordered as zinc blende (the real alloy is random)", "formula": "SiGe", "space_group": "F-43m", "defect": "P on a site of Ge next to P on a site of Ge", "symbol": "P_Ge–P_Ge", "method": "The defects' values and the gaps are calculated by DFT, and not measured. The main ones are the hybrid HSE06's, with r²SCAN's beside them where those were obtained. The program is the DFT code, a plane-wave PAW code, at 420 eV, with one mean-value k-point in each supercell. In every functional the cell is held at r²SCAN's lattice, and the host's sites and the distances between them are r²SCAN's. At each charge r²SCAN relaxed many starts in the small cell (sites, bonds made or broken, spins and random moves), and the best of those in the main cell. HSE06 then relaxed the best few at the charges that might be stable, with further starts where a carrier might settle on one atom. In the main cell the lowest states' energies add r²SCAN's change from that k-point to a 2×2×2 mesh. Charged cells have Kumagai and Oba's correction (Phys. Rev. B 89, 195205), by our own code, with the static permittivity. Band edges are the perfect crystal's in the same functional, a hybrid's from a coarse mesh plus r²SCAN's change to a fine one, and they aren't shifted to the measured gap. As a check of the size, r²SCAN's lowest structures were relaxed again in the large cell. There is no spin–orbit coupling, dispersion term or vibrational energy. Each run's spin is collinear and fixed. Open shells with no net spin were tried only on dangling bonds in a covalent crystal, or where some moments had turned over by themselves. Holes on separate anions were mostly tried only with parallel spins, so their net spin is undecided.", "known_error": "Against 60 measured levels of pairs, most of them in Si and none a deep one in an oxide, this method's HSE06 missed by 0.09 eV on average and by at most 0.42, so close levels or spins may be in the wrong order, and 14 of the 60 came out metastable or at or beyond a band's edge. Against 18 measured binding energies HSE06 missed by 0.21 eV on average and by at most 0.74, nearly always binding too strongly. Other functionals' values weren't checked against measurements. Levels in wide-gap oxides and nitrides are probably less sure, since they move with the share of exact exchange. The large cell moved about 95% of r²SCAN's levels and bindings by 0.09 eV or less, though it tends to move a layered host's further. Searching 61 defects again, with three times the random moves, found a lower state in HSE06 for 5 of them, by 0.2 to 0.5 eV, and at 7 of 183 stable charges.", "definitions": "The two parts are nearest neighbours of their kinds of site, and an interstitial lies beside its partner or on an atom beside it. A binding energy is the separate parts' energy less the pair's, so it's positive where they attract. At a fixed charge the parts share it in the cheapest way that their counted states allow, which may leave a hole (h⁺) or an electron (e⁻) to the crystal. At a given Fermi level each has its own stable charge, and electrons come and go at that level. A neutral defect is the lowest of its neutral state and its charged ones with their carriers given to the crystal, at the band's edge or self-trapped. Each charge has the lowest sites, shape and spin that were found for it, so a level may join states on unlike sites. Levels are thermodynamic. Stable charges, structures and unlabelled values are HSE06's. A level at or just beyond an edge is of a localised state, and may lie inside the real gap, above all where HSE06's is too narrow. Another functional's values are for the same charges, from its own valence band, and may lie outside its own gap. They're left out where no such state was obtained in it, or its lowest isn't counted. A state isn't counted if a carrier has over 30% of its weight spread on the far half of the atoms, so shallow, hydrogen-like levels are missing, and such a donor or acceptor shows as charged across the gap. Nor is one in which the host breaks down at an extreme charge, by joining its anions with more holes than the parts bring or by further atoms leaving their sites, though most that have a milder charge's shape do count, as do most pairs with v_O at +2. Such states weren't searched in full. A state's energy is its cell's less the perfect cell's, with its electrons exchanged at the valence band's top and no reservoir for its atoms. Its nearest atoms are in Å from its middle. An atom's moment is the spin in its share of the cell, which can be a neighbour's dangling bond's. A small v is a vacancy.", "notes_with_values_in_HSE06_unless_they_name_another_method": ["Some of these results are doubtful; see the notes after them."], "band_gap_eV": {"HSE06": 1.1, "r2SCAN": 0.77}, "binding_energies": {"at_fixed_charge": [{"reaction": "P_Ge(+1) + P_Ge(+1) → P_Ge–P_Ge(+2)", "binding_eV": {"HSE06": -0.33, "r2SCAN": -0.32, "r2SCAN_in_the_large_cell": -0.31}}, {"reaction": "P_Ge(+1) + P_Ge(+1) + e⁻ → P_Ge–P_Ge(+1)", "binding_eV": {"HSE06": -0.07}}, {"reaction": "P_Ge(+1) + P_Ge(+1) + 2 e⁻ → P_Ge–P_Ge(0)", "binding_eV": {"HSE06": -0.05}}], "by_fermi_level_in_HSE06": [{"fermi_level": "the valence band's top", "reaction": "P_Ge(+1) + P_Ge(+1) → P_Ge–P_Ge(+2)", "binding_eV": {"HSE06": -0.33}}, {"fermi_level": "mid-gap", "reaction": "P_Ge(+1) + P_Ge(+1) → P_Ge–P_Ge(+2)", "binding_eV": {"HSE06": -0.33}}, {"fermi_level": "the conduction band's bottom", "reaction": "P_Ge(+1) + P_Ge(+1) + 2 e⁻ → P_Ge–P_Ge(0)", "binding_eV": {"HSE06": -0.05}}], "between_neutral_defects_in_HSE06": {"binding_eV": {"HSE06": -0.05}, "with_their_carriers_in_the_crystal": ["P_Ge(+1)"]}, "further_apart_in_r2SCAN": {"charge": 2, "about": "Some pairings beyond nearest neighbours, on the nearest pair's kinds of site, each relaxed once at its spin, with no search. A negative energy means that it's bound more strongly.", "pairings": [{"sites_apart_Å": 5.55, "energy_above_the_nearest_pair_eV": {"r2SCAN": -0.13}}]}}, "stable_charges_in_HSE06": [2, 1, 0], "charge_transition_levels": [{"transition": "(+2/+1)", "above_valence_band_eV": {"HSE06": 0.84, "r2SCAN": 0.57, "r2SCAN_in_the_large_cell": 0.52}, "below_conduction_band_in_HSE06_eV": 0.26}, {"transition": "(+1/0)", "above_valence_band_eV": {"HSE06": 1.08, "r2SCAN": 0.83, "r2SCAN_in_the_large_cell": 0.75}, "below_conduction_band_in_HSE06_eV": 0.02}], "parts_alone": {"P_Ge": {"stable_charges_in_HSE06": [1], "charge_transition_levels": []}}, "states": [{"method": "HSE06, with r²SCAN's change to the finer mesh in its energy", "charge": 2, "stable_for_fermi_levels_eV": [0.0, 0.84], "net_spin_μB": 0, "structure": "One P lies on a 4-fold site of Ge, with 4 Si at 2.35 to 2.37 Å. One P lies on a 4-fold site of Ge, with 4 Si at 2.35 to 2.37 Å. Those two atoms are 3.87 Å apart.", "energy_eV": {"HSE06": 7078.989}, "of_which_Kumagai_Oba_correction_eV": 0.316, "nearest_atoms": ["P 1.37 0.00 -1.37", "P -1.37 0.00 1.37", "Si -0.03 1.34 2.75", "Si 2.75 1.34 -0.03", "Si 0.03 1.35 -2.75", "Si -2.75 1.35 0.03", "Si 0.00 -1.36 0.00", "Si 2.74 -1.38 -2.73", "Si -2.73 -1.38 2.74"]}, {"method": "HSE06, with r²SCAN's change to the finer mesh in its energy", "charge": 1, "stable_for_fermi_levels_eV": [0.84, 1.08], "net_spin_μB": 1, "structure": "One P lies on a 4-fold site of Ge, with 4 Si at 2.33 to 2.36 Å. One P lies on a 4-fold site of Ge, with 4 Si at 2.33 to 2.36 Å. Those two atoms are 4.04 Å apart. Its largest moments, in μB, are 0.19 on Si, 0.10 on P and 0.10 on P.", "energy_eV": {"HSE06": 7079.827}, "of_which_Kumagai_Oba_correction_eV": 0.072, "nearest_atoms": ["P -1.43 0.00 1.43", "P 1.43 0.00 -1.43", "Si -2.79 -1.31 2.79", "Si 2.79 -1.31 -2.80", "Si -0.06 1.36 2.75", "Si 2.75 1.36 -0.06", "Si 0.06 1.36 -2.75", "Si -2.75 1.36 0.06", "Si -0.01 -1.22 -0.01"]}, {"method": "HSE06, with r²SCAN's change to the finer mesh in its energy", "charge": 0, "stable_for_fermi_levels_eV": [1.08, 1.1], "net_spin_μB": 0, "structure": "One P lies on a 4-fold site of Ge, with 4 Si at 2.30 to 2.37 Å. One P lies on a 4-fold site of Ge, with 4 Si at 2.30 to 2.36 Å. Those two atoms are 4.22 Å apart.", "energy_eV": {"HSE06": 7080.904}, "of_which_Kumagai_Oba_correction_eV": 0, "nearest_atoms": ["P -1.49 0.00 1.49", "P 1.49 0.00 -1.49", "Si -2.85 -1.26 2.84", "Si 2.84 -1.26 -2.85", "Si -0.10 1.37 2.75", "Si 2.75 1.37 -0.10", "Si 0.09 1.37 -2.75", "Si -2.75 1.37 0.09", "Si -0.02 -1.07 -0.02"], "next_state_found": {"method": "HSE06, with r²SCAN's change to the finer mesh in its energy", "higher_by_eV": {"HSE06": 0.1}, "net_spin_μB": 0, "structure": "One P lies on a 4-fold site of Ge, with 4 Si at 2.34 to 2.42 Å. One P lies on a 4-fold site of Ge, with 4 Si at 2.35 to 2.36 Å. Those two atoms are 3.84 Å apart."}}, {"method": "HSE06, with r²SCAN's change to the finer mesh in its energy", "charge": -1, "stable_for_fermi_levels_eV": null, "net_spin_μB": 1, "structure": "One Si lies between the sites, with 1 P at 2.24 Å, 1 Si at 2.43 Å and 2 Ge at 2.46 Å. One P lies between the sites, with 3 Si at 2.24 to 2.27 Å. One P lies on a 4-fold site of Ge, with 3 Si at 2.30 to 2.31 Å. A 4-fold site of Si is empty, 1.25 Å from the Si, 2.24 Å from the P and 2.38 Å from the P. A 4-fold site of Ge is empty, 1.78 Å from the Si, 1.13 Å from the P and 3.91 Å from the P. The two empty sites are 2.40 Å apart. Its largest moments, in μB, are 0.14 on Si.", "energy_eV": {"HSE06": 7082.279}, "of_which_Kumagai_Oba_correction_eV": 0.111}], "search": {"charges_tried": [-2, -1, 0, 1, 2, 3, 4], "r2SCAN_relaxations_in_the_small_cell": 236, "r2SCAN_relaxations_in_the_main_cell": 21, "HSE06_relaxations": 12}, "host_crystal": {"lattice": "relaxed in r²SCAN", "primitive_cell_Å": ["2.7725 -2.7725 0.0000", "-2.7725 0.0000 -2.7724", "2.7725 2.7725 0.0000"], "atoms_Å": ["Ge 2.7725 2.7725 0.0000", "Si 1.3863 -1.3863 -1.3862"], "static_permittivity_in_r2SCAN_xx_yy_zz": [13.0, 13.0, 13.0], "supercells": {"small": {"atoms": 64, "nearest_image_Å": 11.1}, "main": {"atoms": 216, "nearest_image_Å": 16.6, "matrix": [[3, 6, 3], [3, 0, 3], [3, 0, -3]], "k_point": [0.23, -0.23, -0.25]}, "large": {"atoms": 512, "nearest_image_Å": 22.2}}}, "notes_on_the_results": {"notes_with_values_in_HSE06_unless_they_name_another_method": ["P_Ge–P_Ge(0) is metastable: in r²SCAN the same atoms are 0.21 eV lower as another defect, which isn't counted and wasn't itself searched. There: One Si lies on a 4-fold site of Ge, with 4 Si at 2.33 to 2.36 Å. One P lies 0.47 Å from a 4-fold site of Ge, with 3 Si at 2.24 Å. One P lies on a 4-fold site of Si, with 3 Ge at 2.34 Å and 1 P at 3.02 Å.", "In r²SCAN, at some Fermi levels, the atoms of P_Ge–P_Ge are lower as another defect of charge 0, which isn't counted. There: One Si lies on a 4-fold site of Ge, with 4 Si at 2.33 to 2.36 Å. One P lies 0.47 Å from a 4-fold site of Ge, with 3 Si at 2.24 Å. One P lies on a 4-fold site of Si, with 3 Ge at 2.34 Å and 1 P at 3.02 Å."]}, "run_times": ["search of many r²SCAN relaxations, four at a time, in the small cell, 9 runs (64 atoms): 393 to 2,018 s each on 16 vCPUs (AMD EPYC).", "r²SCAN relaxation, in the main cell, 23 runs: 5 to 9 s each on one H100.", "HSE06 band edges, in the primitive cell (2 atoms): 12 s on 32 vCPUs (AMD EPYC).", "r²SCAN band edges, in the primitive cell, 2 runs (2 atoms): 7 to 19 s each on 32 vCPUs (AMD EPYC).", "HSE06 relaxation, in the main cell, 13 runs: 10 to 29 s each on one H100.", "r²SCAN single point, in the main cell on 2×2×2 k-points, 18 runs: 7 to 14 s each on one H100.", "r²SCAN single point, in the main cell, 8 runs: 4 to 6 s each on one H100.", "r²SCAN relaxation, in the large cell, 4 runs: 13 to 26 s each on one H100."]}